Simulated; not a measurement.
{"formula": "K3VF6", "space_group": "C2/m", "property": "effective masses", "method": {"name": "r²SCAN+U without spin–orbit coupling or phonons, as the bare bands' conductivity masses, averaged over each edge's carriers at 300 K", "program": "The DFT code and BoltzTraP2 26.3.1"}, "notes": ["A carrier's mass is the harmonic mean over directions.", "The distance to the next band is the least at one k-point, among the states within 0.1 eV of the edge.", "A density-of-states mass is that of one band with both spins which would hold as many carriers.", "The moments are held in their order, which a real crystal may have lost at 300 K. Another order, even of nearly the same energy, can halve or double a heavy mass.", "Values are capped at 50 mₑ. A heavier mass is only rough, and the interpolation's noise can make it far too light.", "These masses can depend strongly on the U, and with the same U two codes differed by a quarter in one of our tests. Real carriers in such a crystal may hop as small polarons, which are left out.", "Coordinates of k are in the reciprocal axes of the conventional cell.", "The remaining notes are on the crystal's structure and ground state.", "In our tests on five chlorides and bromides, the gap in r²SCAN with a U was up to 1.5 eV too narrow. We have tested no fluoride, whose gap may be several eV too narrow.", "r²SCAN+U can choose the wrong magnetic order, or give one to a crystal that really has none.", "With a U, an order of the d orbitals can distort a crystal far more than it really does."], "caution": "Some of these results are doubtful; see the notes after them.", "values": {"electron_mass_mₑ": "over 50", "electron_masses_by_direction_mₑ": {"along b": "over 50", "at 10° from c": "over 50", "at 10° from the normal to the bc plane": "over 50"}, "electron_density_of_states_mass_mₑ": 22, "effective_density_of_conduction_states_at_300_K_per_cm3": 2.6e+21, "conduction_bottom_at": "Γ", "distance_to_the_next_conduction_band_of_its_spin_eV": 2.11, "distance_to_the_conduction_bottom_of_the_other_spin_eV": 1.25, "hole_mass_mₑ": "over 50", "hole_masses_by_direction_mₑ": {"along b": 43, "at 13° from a": 50, "at 13° from the normal to the ab plane": "over 50"}, "hole_density_of_states_mass_mₑ": 17, "effective_density_of_valence_states_at_300_K_per_cm3": 1.8e+21, "valence_top_at": "zone-boundary point k = (1, 0, 0)", "distance_to_the_next_valence_band_of_its_spin_eV": 0.0, "distance_to_the_valence_top_of_the_other_spin_eV": "over 3"}, "structure": {"cell": {"a": 10.429, "b": 6.074, "c": 6.266, "beta": 123.52}, "sites": [["K", "2a", 0, 0, 0], ["K", "4i", 0.241, 0, 0.7279], ["V", "2d", 0, 0.5, 0.5], ["F", "4i", 0.2918, 0, 0.1943], ["F", "8j", 0.0577, 0.2744, 0.347]], "relaxed_in": "r²SCAN+U (U = 1 eV on V)", "starting_structure": "a calculated one from the Materials Cloud three-dimensional crystals database, as copied in the data set Massive Atomic Diversity"}, "ground_state": {"method": "r²SCAN+U", "program": "dft", "energy_above_hull_meV_per_atom": 5, "magnetic_order": "ferromagnetic", "kind_of_order_is_decided_in_this_method": false}, "notes_on_the_results": {"notes": ["The conduction band comes within 0.02 eV of its bottom at the zone-boundary point k = (1, 0, 0) too.", "Electrons, whose edge lies at Γ: 170 mₑ along b, 190 at 10° from c and 430 at 10° from the normal to the bc plane, with a harmonic mean of 220. Their band comes within 0.02 eV of that edge at the zone-boundary point k = (1, 0, 0), where the gap counts as direct. Their density-of-states mass, that of one band with both spins which would hold as many carriers as all their valleys do, is 21.9 mₑ. At the edge's own wavevector, the next band of its spin lies 2.11 eV higher. Among the states within 0.1 eV of the edge, that vertical distance is no smaller. The other spin's edge lies about 1.25 eV higher.", "Holes, whose edge lies at the zone-boundary point k = (1, 0, 0): 42.6 mₑ along b, 49.7 at 13° from a and 120 at 13° from the normal to the ab plane, with a harmonic mean of 57. Their density-of-states mass, that of one band with both spins which would hold as many carriers as all their valleys do, is 17.4 mₑ. At the edge's own wavevector, the next band of its spin lies 0.10 eV lower. Among the states within 0.1 eV of the edge, that vertical distance falls to zero. The other spin's edge lies about 3.60 eV lower.", "The gap of these bands, 1.86 eV, is well under HSE06's, 3.70, but HSE06 can overstate the gaps of such compounds, so either may be the nearer.", "The remaining notes are on the crystal's structure and ground state.", "The crystal's relaxation moved far from the starting structure.", "The crystal's relaxation began in space group Fm-3m with 10 atoms in the primitive cell, and didn't keep that symmetry.", "The crystal lies 5 meV per atom above another structure of this formula, one built by analogy in space group P2_1/c.", "The magnetic order is undecided, since the lowest states are too close to rank with confidence."], "on_the_method": {"known_error": "We have no test on magnets or on bands as narrow as its electrons' and holes', whose masses depend strongly on the functional and the U, and whose real carriers often hop as small polarons."}}, "run_times": {"this_property": ["r²SCAN+U single point with band energies, 4 runs (10 atoms, 6×6×6 k-mesh, spin-polarised): from 12 s (bands at 40 k-points) to 29 s (bands at 320 k-points) on 16 vCPUs (AMD EPYC), summing to 83 s.", "BoltzTraP2, band interpolation and Boltzmann transport (10 atoms, 3 bands, 95 irreducible k-points): 5 s on 4 vCPUs (AMD EPYC).", "Together these used 22 vCPU-minutes."]}}